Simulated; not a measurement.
{"material": "amorphous SiO₂/largely crystalline HfO₂ with an oxide layer of 75% Nb and 25% Sn", "family": "dipole layers between amorphous silica and largely crystalline hafnia", "design": {"dopant": "Nb", "codopant": "Sn", "share": 25}, "added_cations_1e14_per_cm2": {"Nb": 5.44, "Sn": 1.81}, "method": "Learned potentials made this structure. NEP89 quenched the two films, and PET-MAD relaxed them, and then, with every mass set to 25 u, melted the middle of the stack at 5000 K, held it at 3200 K for 4.5 ps, cooled it to 1400 K in 9 ps and then to 100 K, and relaxed it. r²SCAN at 500 eV (PAW, Γ point, dipole correction) then relaxed it for up to 12 steps, towards 0.12 eV/Å. Atoms tagged 0 stayed where the potentials put them, and those tagged 2 moved as one body. The undoped stacks' and crystalline oxides' values were calculated beforehand in the DFT code, with the same PAW files. A threshold shift is the vacuum step of a blank, which is the same stack with a layer of HfO₂, less this stack's.", "check_against_measurements": "This method missed its check: for six elements, differences between mean shifts were 0.32 V off, where 0.25 was allowed and predicting no change gives 0.44. That supports a large change's direction, and not its size. The other quantities are unchecked. No measured shift was compared for Nb. No measured shift was compared for Sn.", "limits": "There is no silicon channel, gate metal or fixed charge, and the layer was put at the interface by hand. The potentials have no explicit long-range electrostatics. PET-MAD's energies favour large dipoles more than r²SCAN's do, so it probably exaggerates differences between layers. The slab's free faces can set its gap. The melt's height is fixed by an assumed volume for each oxide, which the added thickness mostly repeats.", "note": "This is one small glass. Its step scatters from glass to glass by 0.6 to 1.2 V, depending on the layer, so only the mean of many is a prediction. A state's shares are as the DFT code divides it among the atoms, and another division would give other shares.", "zero_of_the_shifts": "The blank only adds HfO₂ to HfO₂, which should shift nothing, yet its vacuum step lies 0.26 ± 0.05 V from that of the stack with no layer, for an unknown cause. So the zero of these shifts is unsure by about that much, and those from the blank were mostly more negative than the measured ones. This layer's mean shift is negative from the blank and positive from the stack with no layer, so the calculation doesn't show which way it moves a threshold.", "threshold_shift_of_all_cells_V": {"mean": -0.261, "standard_error": 0.077, "cells": 123, "mean_from_the_stack_with_no_layer": 0.012}, "r2SCAN": {"vacuum_step_hafnia_less_silica_eV": -1.658, "slab_gap_eV": 3.443, "highest_filled_state_shares": {"O": 0.96, "Si": 0.0, "Hf": 0.04, "Nb": 0.0, "Sn": 0.0}, "lowest_empty_state_shares": {"O": 0.33, "Si": 0.0, "Hf": 0.06, "Nb": 0.6, "Sn": 0.01}, "threshold_shift_V": 0.682, "largest_force_left_eV_per_angstrom": 0.077, "dopants": {"Nb": {"effective_coordination_number": 4.84, "oxygen_bond_angstrom": 1.937, "share_of_its_oxygens_on_Si": 0.1, "share_of_its_oxygens_on_Hf": 0.72}, "Sn": {"effective_coordination_number": 5.45, "oxygen_bond_angstrom": 2.054, "share_of_its_oxygens_on_Si": 0.18, "share_of_its_oxygens_on_Hf": 0.64}}, "Si_O_Si_bridges": 44, "oxygens_on_one_Si": 8, "O_O_bonds": 0}, "structure_from_the_learned_potentials": {"cell_angstrom": [10.5, 10.5, 30.0], "elements": "O O O O O O Si O Si Si Si O O O O O Si Si Si O O O O O O Si Si Si O O O Si O O O O Si O O O O Si O O O O Si Si O O Si Si O O Si O O O O O Si Si Si Si O O O Si O O O Si O O Hf O O Hf O Hf O O O Hf O Hf O O O O Hf O Hf Hf Hf Hf O O O O O O Hf O O O Hf O Hf O O O O Hf O O Hf Hf O O O Hf O O Hf O Hf O O O Hf Hf O O O Hf Hf O O O O Hf O O O O Nb Nb Nb O O O Nb O O Sn Sn O O O O O O O O O O O O Nb Nb", "tags": "101110011011010001010010011000100001011110010000100011110011111001010101211122122221221112212111211211222111121122221212211221122111221221112221111111111111111111111111111", "positions_angstrom": [[7.736, 2.413, 10.207], [5.072, 6.774, 6.614], [5.742, 5.995, 10.058], [8.087, 6.968, 10.712], [1.599, 8.543, 11.841], [7.881, 7.636, 6.276], [1.552, 8.604, 6.619], [5.946, 8.608, 10.676], [4.2, 5.559, 9.919], [4.148, 9.952, 6.451], [9.088, 0.589, 13.584], [3.476, 7.702, 14.166], [2.979, 3.093, 6.521], [1.698, 0.716, 12.089], [3.766, 5.393, 8.343], [9.77, 1.144, 8.708], [4.413, 2.364, 6.752], [6.838, 9.845, 11.177], [8.202, 1.289, 9.112], [4.031, 4.126, 10.654], [1.189, 4.68, 8.103], [5.832, 3.13, 6.444], [1.269, 6.058, 12.268], [2.469, 7.542, 7.483], [9.342, 5.638, 5.555], [7.148, 9.103, 14.208], [3.322, 0.776, 11.986], [9.357, 4.074, 6.002], [6.7, 7.83, 8.468], [0.802, 9.751, 7.482], [3.371, 6.721, 10.737], [0.252, 5.694, 8.964], [4.373, 0.968, 5.904], [9.897, 6.681, 7.963], [2.63, 5.498, 6.02], [0.986, 6.889, 9.816], [3.447, 0.871, 8.905], [8.198, 1.67, 12.731], [0.482, 9.939, 10.1], [6.101, 3.328, 12.146], [9.067, 6.786, 13.428], [7.42, 2.819, 6.724], [1.883, 1.278, 8.722], [3.985, 4.772, 13.186], [0.444, 3.66, 5.914], [4.423, 2.023, 8.341], [1.805, 4.212, 6.646], [0.62, 0.262, 8.722], [7.406, 9.21, 12.59], [3.784, 10.035, 8.044], [9.432, 7.019, 6.423], [6.34, 7.835, 6.89], [6.111, 0.755, 11.573], [9.889, 4.913, 10.053], [6.685, 7.308, 9.997], [3.863, 10.019, 12.821], [8.34, 2.939, 5.316], [7.462, 1.465, 7.657], [1.524, 3.88, 14.693], [3.72, 0.554, 10.441], [4.473, 3.641, 12.157], [1.852, 7.094, 11.144], [4.024, 9.236, 14.221], [3.541, 6.37, 7.069], [8.438, 3.956, 7.4], [7.828, 10.368, 9.944], [2.795, 9.296, 5.746], [7.038, 2.099, 11.663], [5.598, 9.187, 6.326], [9.974, 10.109, 12.621], [0.24, 7.899, 5.88], [0.784, 9.948, 11.676], [7.821, 3.104, 22.666], [5.498, 5.433, 17.284], [2.433, 6.696, 20.534], [2.148, 8.658, 17.256], [7.82, 10.105, 22.666], [3.982, 1.35, 23.163], [1.131, 2.984, 18.88], [1.316, 6.599, 24.258], [7.864, 1.352, 24.623], [10.348, 6.601, 22.864], [10.348, 3.101, 22.866], [7.621, 3.214, 20.512], [2.611, 4.85, 24.634], [1.317, 3.099, 24.259], [8.969, 8.374, 21.076], [9.884, 7.985, 16.657], [9.0, 1.365, 20.973], [7.864, 4.852, 24.621], [6.571, 3.099, 24.253], [0.754, 6.494, 14.929], [9.234, 4.85, 23.15], [2.379, 3.111, 20.546], [4.888, 4.582, 19.114], [7.831, 10.028, 20.533], [0.17, 1.35, 24.679], [6.53, 5.051, 20.307], [9.269, 4.544, 15.083], [5.424, 1.349, 24.684], [3.05, 4.822, 18.184], [2.132, 1.786, 16.696], [1.317, 10.099, 24.259], [0.17, 4.851, 24.68], [2.57, 6.603, 22.677], [6.222, 2.929, 18.954], [2.549, 5.917, 14.002], [9.483, 6.527, 19.16], [1.96, 3.806, 16.864], [10.347, 10.1, 22.867], [6.49, 8.32, 20.859], [3.816, 1.253, 21.016], [5.095, 10.1, 22.871], [6.571, 6.599, 24.252], [2.611, 1.353, 24.635], [5.424, 8.349, 24.684], [3.176, 6.855, 17.363], [9.234, 1.35, 23.151], [1.206, 8.431, 20.398], [2.569, 3.104, 22.676], [7.822, 6.604, 22.666], [7.872, 6.71, 20.523], [0.252, 4.731, 17.314], [2.612, 8.352, 24.632], [3.983, 8.35, 23.161], [1.292, 0.019, 18.63], [0.368, 8.504, 18.348], [5.424, 4.85, 24.684], [7.863, 8.351, 24.62], [4.121, 6.727, 19.28], [2.342, 10.081, 20.593], [10.335, 1.373, 19.401], [0.17, 8.349, 24.681], [5.095, 3.1, 22.871], [3.26, 10.107, 15.365], [6.571, 10.099, 24.253], [9.235, 8.35, 23.15], [6.336, 10.186, 19.065], [6.514, 1.382, 20.828], [3.678, 8.402, 21.062], [5.095, 6.599, 22.869], [3.982, 4.849, 23.162], [2.569, 10.106, 22.676], [3.708, 4.782, 20.958], [9.134, 3.181, 19.097], [8.183, 5.916, 16.726], [2.996, 0.184, 17.138], [10.294, 3.439, 14.119], [10.312, 4.837, 19.154], [8.964, 4.842, 21.006], [2.988, 5.494, 15.908], [8.215, 10.256, 14.672], [5.16, 1.293, 19.45], [4.882, 8.07, 17.245], [7.427, 7.774, 15.162], [5.19, 8.492, 19.34], [9.457, 5.884, 11.718], [9.327, 10.088, 19.054], [9.823, 4.039, 12.473], [3.825, 2.785, 19.185], [7.009, 7.399, 18.636], [3.752, 2.232, 12.51], [1.156, 4.916, 20.568], [1.494, 6.722, 18.648], [1.21, 1.349, 20.874], [10.056, 1.573, 14.445], [5.604, 9.375, 14.546], [4.626, 1.01, 17.45], [3.755, 10.032, 19.11], [9.488, 6.638, 15.321], [6.636, 6.846, 16.899]]}, "structure_after_r2SCAN": {"cell_angstrom": [10.5, 10.5, 30.0], "elements": "O O O O O O Si O Si Si Si O O O O O Si Si Si O O O O O O Si Si Si O O O Si O O O O Si O O O O Si O O O O Si Si O O Si Si O O Si O O O O O Si Si Si Si O O O Si O O O Si O O Hf O O Hf O Hf O O O Hf O Hf O O O O Hf O Hf Hf Hf Hf O O O O O O Hf O O O Hf O Hf O O O O Hf O O Hf Hf O O O Hf O O Hf O Hf O O O Hf Hf O O O Hf Hf O O O O Hf O O O O Nb Nb Nb O O O Nb O O Sn Sn O O O O O O O O O O O O Nb Nb", "tags": "101110011011010001010010011000100001011110010000100011110011111001010101211122122221221112212111211211222111121122221212211221122111221221112221111111111111111111111111111", "positions_angstrom": [[7.777, 2.416, 10.2], [5.072, 6.774, 6.614], [5.799, 5.978, 10.035], [8.134, 6.957, 10.711], [1.681, 8.55, 11.818], [7.881, 7.636, 6.276], [1.552, 8.604, 6.619], [6.012, 8.59, 10.719], [4.256, 5.551, 9.898], [4.148, 9.952, 6.451], [9.243, 0.687, 13.583], [3.687, 7.762, 14.152], [2.979, 3.093, 6.521], [1.816, 0.729, 12.076], [3.766, 5.393, 8.343], [9.77, 1.144, 8.708], [4.413, 2.364, 6.752], [6.923, 9.836, 11.173], [8.202, 1.289, 9.112], [4.103, 4.118, 10.636], [1.189, 4.68, 8.103], [5.832, 3.13, 6.444], [1.43, 6.041, 12.254], [2.469, 7.542, 7.483], [9.342, 5.638, 5.555], [7.35, 9.163, 14.148], [3.434, 0.801, 11.968], [9.357, 4.074, 6.002], [6.7, 7.83, 8.468], [0.802, 9.751, 7.482], [3.435, 6.742, 10.677], [0.252, 5.694, 8.964], [4.373, 0.968, 5.904], [9.897, 6.681, 7.963], [2.63, 5.498, 6.02], [0.977, 6.881, 9.844], [3.447, 0.871, 8.905], [8.33, 1.716, 12.705], [0.521, 9.954, 10.113], [6.214, 3.34, 12.135], [9.331, 6.889, 13.386], [7.42, 2.819, 6.724], [1.883, 1.278, 8.722], [4.182, 4.814, 13.145], [0.444, 3.66, 5.914], [4.423, 2.023, 8.341], [1.805, 4.212, 6.646], [0.62, 0.262, 8.722], [7.6, 9.218, 12.537], [3.784, 10.035, 8.044], [9.432, 7.019, 6.423], [6.34, 7.835, 6.89], [6.217, 0.745, 11.614], [9.894, 4.897, 10.041], [6.729, 7.299, 9.997], [4.0, 10.028, 12.755], [8.34, 2.939, 5.316], [7.462, 1.465, 7.657], [1.743, 3.985, 14.629], [3.804, 0.578, 10.422], [4.595, 3.651, 12.128], [1.926, 7.1, 11.119], [4.225, 9.291, 14.163], [3.541, 6.37, 7.069], [8.438, 3.956, 7.4], [7.848, 10.357, 9.905], [2.795, 9.296, 5.746], [7.134, 2.097, 11.672], [5.598, 9.187, 6.326], [10.112, 10.17, 12.653], [0.24, 7.899, 5.88], [0.887, 9.968, 11.676], [8.236, 3.261, 22.548], [5.798, 5.553, 17.157], [2.816, 6.845, 20.426], [2.511, 8.776, 17.2], [8.236, 10.262, 22.549], [4.398, 1.507, 23.045], [1.518, 3.152, 18.786], [1.732, 6.756, 24.14], [8.28, 1.509, 24.505], [10.764, 6.758, 22.746], [10.764, 3.258, 22.748], [8.017, 3.364, 20.387], [3.027, 5.007, 24.516], [1.733, 3.256, 24.141], [9.366, 8.526, 20.957], [10.205, 8.142, 16.582], [9.411, 1.521, 20.857], [8.28, 5.008, 24.504], [6.987, 3.255, 24.135], [1.03, 6.603, 14.905], [9.65, 5.007, 23.033], [2.777, 3.278, 20.435], [5.27, 4.721, 19.008], [8.228, 10.182, 20.414], [0.586, 1.506, 24.561], [6.926, 5.186, 20.205], [9.543, 4.69, 15.074], [5.84, 1.506, 24.566], [3.403, 4.964, 18.123], [2.484, 1.917, 16.618], [1.733, 10.255, 24.141], [0.586, 5.008, 24.562], [2.986, 6.76, 22.559], [6.608, 3.074, 18.833], [2.765, 5.977, 13.947], [9.88, 6.715, 19.068], [2.298, 3.931, 16.798], [10.762, 10.256, 22.75], [6.882, 8.486, 20.766], [4.241, 1.387, 20.892], [5.511, 10.256, 22.753], [6.987, 6.755, 24.134], [3.027, 1.51, 24.518], [5.84, 8.505, 24.566], [3.535, 6.968, 17.261], [9.65, 1.507, 23.033], [1.614, 8.581, 20.3], [2.985, 3.261, 22.558], [8.237, 6.76, 22.548], [8.255, 6.871, 20.412], [0.601, 4.878, 17.233], [3.028, 8.509, 24.515], [4.399, 8.506, 23.044], [1.688, 0.172, 18.533], [0.723, 8.64, 18.256], [5.84, 5.006, 24.566], [8.279, 8.508, 24.503], [4.492, 6.875, 19.178], [2.734, 10.236, 20.484], [10.736, 1.535, 19.289], [0.586, 8.505, 24.563], [5.511, 3.256, 22.753], [3.513, 10.216, 15.289], [6.987, 10.255, 24.135], [9.65, 8.506, 23.033], [6.721, 10.318, 18.957], [6.926, 1.53, 20.694], [4.088, 8.559, 20.944], [5.511, 6.755, 22.752], [4.398, 5.006, 23.045], [2.985, 10.262, 22.559], [4.116, 4.925, 20.849], [9.524, 3.341, 18.988], [8.518, 6.066, 16.729], [3.345, 0.316, 17.061], [10.498, 3.537, 14.102], [10.703, 5.016, 19.076], [9.369, 5.0, 20.878], [3.281, 5.576, 15.835], [8.357, 10.342, 14.647], [5.551, 1.439, 19.32], [5.245, 8.201, 17.151], [7.677, 7.854, 15.103], [5.57, 8.633, 19.247], [9.553, 5.912, 11.695], [9.727, 10.243, 18.949], [9.913, 4.077, 12.47], [4.209, 2.925, 19.062], [7.335, 7.523, 18.567], [3.866, 2.252, 12.507], [1.555, 5.068, 20.489], [1.851, 6.844, 18.56], [1.616, 1.512, 20.76], [10.195, 1.682, 14.451], [5.805, 9.404, 14.462], [4.996, 1.127, 17.328], [4.141, 10.169, 19.002], [9.776, 6.767, 15.279], [6.947, 6.969, 16.814]]}, "run_times": ["melt and quench of 2 cells with the learned potential PET-MAD, 64 runs (171 atoms): 3,361 to 6,929 s each on 4 vCPUs (AMD EPYC, Intel Xeon).", "r²SCAN relaxation, 128 runs (171 atoms): 155 to 892 s each on 16 vCPUs (AMD EPYC, Intel Xeon).", "HSE06 single point, 4 runs (171 atoms): 633 to 824 s each on 16 vCPUs (AMD EPYC, Intel Xeon)."]}